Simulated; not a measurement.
{"formula": "In4AsP3", "space_group": "P-43m", "property": "core-level binding energy in X-ray photoemission", "of": {"line": "P 2p3/2"}, "method": {"name": "HSE06 without the valence electrons' spin–orbit coupling, with a core electron taken out of one atom in a supercell of 32 atoms, and the valence electrons relaxed (ΔSCF)", "program": "dft", "known_error": "In our tests without moments, this calculation in HSE06 missed 25 measured lines of B to Ti by 0.45 eV on average, mostly on the low side."}, "notes": ["The hole leaves the supercell charged. The DFT code adds 0.22 eV for its periodic images, with the electrons' permittivity of 10.3 that it gives in r²SCAN.", "Counted from the valence band's top, an energy tells as much of that top as of the atom's charge, and a spectrum that is counted from the Fermi level would lie higher.", "The energies are the calculation's own, with no measured line to set their scale. In the supercell, the DFT code's search for a lower state of the electrons was off. Satellites, vibrations and surfaces are left out."], "caution": "The crystal's structure or ground state is in some doubt; see the notes after the results.", "structure": {"cell": {"a": 5.934}, "sites": [["In", "4e", 0.2539, 0.2539, 0.2539], ["As", "1a", 0, 0, 0], ["P", "3c", 0, 0.5, 0.5]], "relaxed_in": "r²SCAN+rVV10", "starting_structure": "an ordered model of a disordered alloy, made by putting other elements into a structure from the Materials Project or the Crystallography Open Database and relaxing it with the learned potential PET-OMat"}, "values": {"binding_energy_from_the_valence_band_top_eV": 127.79, "counted_from": "the valence band's top"}, "ground_state": {"method": "r²SCAN+rVV10", "program": "dft", "energy_above_hull_meV_per_atom": 4, "magnetic_order": "none"}, "notes_on_the_results": {"notes": ["The same calculation in plain r²SCAN gives 129.81 eV. Part of that difference is the core's own, and alike in all of the element's crystals.", "The remaining notes are on the crystal's structure and ground state.", "At its size, the gap in r²SCAN+rVV10 is typically 20 to 40% too narrow, by our tests, and can be under half the real one."]}, "run_times": {"this_property": ["HSE06 single point (8 atoms, 32 k-points): 10 s on 16 vCPUs (AMD EPYC).", "r²SCAN DFPT permittivity and Born charges with their ground state (8 atoms, 256 k-points, 256-point k-mesh for the density and further k-points of its own for the field's response): 18 s on 16 vCPUs (AMD EPYC).", "pydefect, image-charge correction: 2 s on 4 vCPUs (AMD EPYC).", "HSE06 ΔSCF core-level binding energy from a ground state and a spin-polarised core-hole run (32 atoms, 2×2×2 k-mesh): 11 min on 16 vCPUs (AMD EPYC).", "r²SCAN+rVV10 single point (8 atoms, 32 k-points): 7 s on 4 vCPUs (AMD EPYC).", "r²SCAN single point (8 atoms, 32 k-points): 6 s on 4 vCPUs (AMD EPYC).", "r²SCAN ΔSCF core-level binding energy from a ground state and a spin-polarised core-hole run (32 atoms, 2×2×2 k-mesh): 22 s on 16 vCPUs (AMD EPYC).", "Together these used 3.1 vCPU-hours."]}}